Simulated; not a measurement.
{"material": "amorphous SiO₂/largely crystalline HfO₂ with an oxide layer of 50% P and 50% V, at 10.9×10¹⁴ cations/cm²", "family": "thinner and thicker dipole layers between amorphous silica and largely crystalline hafnia", "design": {"dopant": "P", "codopant": "V", "share": 50, "cations": 12}, "added_cations_1e14_per_cm2": {"P": 5.44, "V": 5.44}, "method": "Learned potentials made this structure. NEP89 quenched the two films, and PET-MAD relaxed them, and then, with every mass set to 25 u, melted the middle of the stack at 5000 K, held it at 3200 K for 4.5 ps, cooled it to 1400 K in 9 ps and then to 100 K, and relaxed it. r²SCAN at 500 eV (PAW, Γ point, dipole correction) then relaxed it for up to 12 steps, towards 0.12 eV/Å. Atoms tagged 0 stayed where the potentials put them, and those tagged 2 moved as one body. The undoped stacks' and crystalline oxides' values were calculated beforehand in the DFT code, with the same PAW files. A threshold shift is the vacuum step of a blank, which is the same stack with a layer of HfO₂, less this stack's. In trials with P alone, at eight cations a cell, no chain of bonds joined the silica to the hafnia in 3 of 16 cells. The shift of such a cell is that of two separate faces with the oxide between them, and not of a bonded gate stack. The blank's layer has as many cations as this one. What HSE06 adds to the blank is taken from a blank with eight. No cell was tested for whether bonds still join the silica to the hafnia.", "check_against_measurements": "At this dose the method failed its check. With La, Al and Y, mean shifts from the blank were 0.37 V off, where predicting no shift gives 0.29, though the three came out in the measured order. From the stack with no layer, which wasn't the check's zero, they were 0.20 V off. The measured values were interpolated or scaled from other doses, and the other elements and quantities are unchecked at this one. No measured shift was compared for P. No measured shift was compared for V.", "limits": "There is no silicon channel, gate metal or fixed charge, and the layer was put at the interface by hand. The potentials have no explicit long-range electrostatics. PET-MAD's energies favour large dipoles more than r²SCAN's do, so it probably exaggerates differences between layers. The slab's free faces can set its gap. The melt's height is fixed by an assumed volume for each oxide, which the added thickness mostly repeats.", "note": "This is one small glass. Its step scatters from glass to glass by 0.6 to 1.2 V, depending on the layer, so only the mean of many is a prediction. A state's shares are as the DFT code divides it among the atoms, and another division would give other shares.", "zero_of_the_shifts": "The blank only adds HfO₂ to HfO₂, which should shift nothing, yet its vacuum step lies 0.41 ± 0.05 V from that of the stack with no layer, for an unknown cause. So the zero of these shifts is unsure by about that much, and those from the blank were mostly more negative than the measured ones.", "r2SCAN": {"vacuum_step_hafnia_less_silica_eV": -0.365, "slab_gap_eV": 1.216, "highest_filled_state_shares": {"O": 0.96, "Si": 0.0, "Hf": 0.04, "V": 0.0, "P": 0.0}, "lowest_empty_state_shares": {"O": 0.28, "Si": 0.01, "Hf": 0.0, "V": 0.7, "P": 0.01}, "threshold_shift_V": -1.362, "largest_force_left_eV_per_angstrom": 2.038, "dopants": {"P": {"effective_coordination_number": 3.95, "oxygen_bond_angstrom": 1.536, "share_of_its_oxygens_on_Si": 0.12, "share_of_its_oxygens_on_Hf": 0.54}, "V": {"effective_coordination_number": 3.54, "oxygen_bond_angstrom": 1.711, "share_of_its_oxygens_on_Si": 0.14, "share_of_its_oxygens_on_Hf": 0.27}}, "Si_O_Si_bridges": 44, "oxygens_on_one_Si": 8, "O_O_bonds": 0}, "structure_from_the_learned_potentials": {"cell_angstrom": [10.5, 10.5, 32.0], "elements": "O O O Si O Si Si Si Si O O O Si O O Si O O Si O Si O O Si O Si O Si O Si O O O O O Si O O Si O Si O O O O O O Si O O O O O O O Si O Si Si Si Si O Si O O O O O Si O O O O Hf O Hf Hf O O O O O O O O O Hf Hf O O O Hf O Hf O O O O Hf O Hf O O O Hf O Hf Hf O O O O Hf Hf Hf O Hf Hf O Hf O O O Hf Hf Hf O O O Hf O Hf O O O O O O O O Hf O O O O O O O V O O O O O O O P O O O O O P O V O O P V P V P O O O O O O O P V O V O O O", "tags": "101001111001011111000011000010001111110101010010000100011110101101010100221221221222211121211122222122112111212212211112111122121221112121111222111111111111111111111111111111111111111111", "positions_angstrom": [[2.616, 5.281, 10.362], [8.64, 5.703, 7.516], [2.267, 9.823, 9.087], [5.654, 4.928, 6.706], [6.681, 10.021, 8.815], [6.051, 0.997, 9.108], [1.631, 2.846, 15.738], [2.396, 6.533, 11.395], [1.493, 4.781, 9.275], [6.353, 4.644, 8.152], [8.553, 8.902, 7.398], [2.26, 2.005, 14.458], [1.719, 0.686, 8.497], [8.206, 0.672, 12.099], [8.822, 6.289, 11.852], [9.213, 10.158, 11.37], [4.754, 0.842, 10.092], [0.271, 0.04, 11.647], [2.967, 1.622, 5.928], [2.766, 3.223, 5.617], [8.082, 9.222, 8.895], [2.188, 3.916, 7.986], [7.925, 7.772, 9.65], [0.654, 1.506, 11.065], [8.873, 7.211, 5.369], [7.969, 4.474, 8.363], [9.904, 9.843, 5.357], [2.728, 4.519, 6.57], [9.761, 2.082, 10.464], [0.227, 0.651, 5.898], [0.451, 7.987, 6.738], [4.494, 1.259, 5.434], [8.272, 3.3, 11.981], [9.124, 10.098, 9.744], [8.33, 4.527, 9.879], [2.856, 8.372, 9.311], [1.63, 1.622, 9.8], [6.313, 7.482, 11.63], [8.563, 2.838, 5.975], [1.196, 2.423, 12.284], [8.208, 5.837, 5.945], [7.075, 1.914, 10.001], [2.876, 1.287, 7.522], [5.9, 1.716, 12.308], [8.455, 3.114, 7.588], [5.592, 3.574, 5.841], [1.097, 6.303, 12.38], [9.53, 8.482, 6.184], [0.432, 0.506, 7.513], [6.58, 5.996, 5.898], [1.726, 0.815, 5.235], [1.894, 7.766, 10.468], [4.114, 5.325, 6.832], [0.811, 6.047, 8.524], [7.326, 1.817, 5.559], [7.877, 7.525, 11.253], [4.865, 9.635, 12.101], [4.738, 0.716, 11.724], [4.838, 8.127, 11.458], [1.43, 6.865, 7.272], [7.367, 1.961, 11.628], [1.761, 5.754, 6.121], [9.345, 3.625, 10.728], [0.305, 4.263, 10.301], [8.563, 4.352, 5.289], [3.762, 7.067, 12.109], [5.712, 1.647, 7.673], [4.377, 8.298, 9.89], [5.797, 2.002, 6.102], [8.711, 8.743, 11.917], [2.737, 7.598, 7.903], [9.898, 2.016, 5.594], [8.24, 3.091, 24.951], [9.714, 10.09, 26.336], [2.351, 4.286, 15.908], [9.716, 3.09, 26.336], [1.876, 8.34, 25.233], [4.668, 8.27, 22.805], [0.51, 4.838, 26.703], [2.99, 6.59, 24.948], [7.343, 9.461, 17.907], [5.71, 6.592, 24.754], [8.568, 1.341, 26.764], [3.317, 4.84, 26.762], [8.238, 6.593, 24.952], [3.512, 3.266, 19.692], [8.062, 5.103, 21.266], [2.753, 4.775, 21.015], [0.509, 8.34, 26.706], [5.957, 0.932, 18.698], [5.709, 10.09, 24.755], [2.901, 1.44, 20.607], [5.646, 9.916, 20.777], [0.494, 6.463, 22.598], [0.463, 3.089, 24.748], [5.758, 1.34, 26.711], [2.992, 3.09, 24.947], [8.569, 8.342, 26.765], [4.463, 3.089, 26.338], [1.512, 1.403, 23.213], [7.127, 1.341, 25.24], [3.316, 1.341, 26.761], [9.252, 7.292, 16.434], [3.064, 10.246, 21.909], [7.128, 4.841, 25.238], [10.484, 2.898, 15.381], [5.463, 6.486, 22.57], [1.076, 10.086, 22.504], [0.46, 10.089, 24.749], [7.055, 3.454, 21.013], [0.461, 6.59, 24.749], [8.57, 4.843, 26.763], [4.976, 10.223, 22.657], [7.125, 8.341, 25.241], [1.879, 4.838, 25.233], [10.032, 2.91, 18.9], [5.87, 3.049, 22.524], [9.846, 1.333, 20.067], [9.539, 2.011, 21.869], [4.46, 10.09, 26.339], [1.473, 8.235, 23.125], [9.48, 5.189, 19.683], [1.722, 4.822, 23.098], [5.949, 8.431, 16.584], [1.878, 1.34, 25.232], [9.714, 6.59, 26.335], [9.575, 9.584, 22.105], [5.758, 4.839, 26.708], [9.682, 4.786, 22.518], [4.461, 6.589, 26.338], [5.713, 3.089, 24.754], [3.244, 3.729, 17.775], [6.908, 4.917, 23.148], [7.816, 3.962, 15.559], [3.316, 8.34, 26.76], [4.384, 1.828, 21.917], [0.509, 1.341, 26.703], [6.578, 1.262, 23.142], [1.585, 3.034, 21.129], [1.039, 0.431, 20.596], [0.366, 3.132, 22.715], [2.988, 10.09, 24.948], [8.238, 10.091, 24.952], [5.757, 8.34, 26.713], [7.922, 8.764, 20.436], [4.673, 5.142, 14.983], [3.286, 3.754, 12.847], [1.863, 2.252, 17.191], [3.4, 6.302, 15.598], [3.322, 1.208, 12.374], [3.526, 0.588, 18.855], [8.307, 1.388, 16.906], [6.989, 5.894, 13.828], [1.52, 6.306, 20.999], [9.863, 5.23, 14.246], [5.102, 4.881, 18.074], [8.992, 8.334, 15.43], [9.837, 10.456, 18.489], [7.875, 0.829, 20.264], [9.723, 7.887, 14.056], [2.101, 6.682, 14.783], [9.932, 4.77, 17.268], [8.466, 8.544, 21.857], [5.258, 7.509, 18.283], [6.884, 10.166, 19.682], [3.934, 6.145, 19.911], [9.643, 9.727, 15.718], [4.67, 0.851, 17.847], [9.455, 4.245, 15.68], [2.608, 2.468, 13.006], [8.776, 10.408, 17.202], [4.475, 6.214, 18.494], [1.377, 4.623, 18.83], [9.155, 7.151, 21.861], [4.375, 4.794, 22.266], [6.624, 6.467, 16.319], [4.505, 2.209, 17.158], [7.497, 8.697, 15.19], [4.348, 7.744, 15.567], [10.378, 4.402, 18.75], [10.042, 6.478, 13.112], [6.635, 6.423, 21.029], [6.424, 5.277, 15.178], [3.207, 6.181, 17.495], [4.848, 10.196, 16.85], [7.36, 8.514, 22.93]]}, "structure_after_r2SCAN": {"cell_angstrom": [10.5, 10.5, 32.0], "elements": "O O O Si O Si Si Si Si O O O Si O O Si O O Si O Si O O Si O Si O Si O Si O O O O O Si O O Si O Si O O O O O O Si O O O O O O O Si O Si Si Si Si O Si O O O O O Si O O O O Hf O Hf Hf O O O O O O O O O Hf Hf O O O Hf O Hf O O O O Hf O Hf O O O Hf O Hf Hf O O O O Hf Hf Hf O Hf Hf O Hf O O O Hf Hf Hf O O O Hf O Hf O O O O O O O O Hf O O O O O O O V O O O O O O O P O O O O O P O V O O P V P V P O O O O O O O P V O V O O O", "tags": "101001111001011111000011000010001111110101010010000100011110101101010100221221221222211121211122222122112111212212211112111122121221112121111222111111111111111111111111111111111111111111", "positions_angstrom": [[2.662, 5.274, 10.311], [8.64, 5.703, 7.516], [2.274, 9.812, 9.074], [5.654, 4.928, 6.706], [6.681, 10.021, 8.815], [6.064, 0.998, 9.103], [2.215, 2.833, 15.894], [2.474, 6.492, 11.384], [1.503, 4.784, 9.272], [6.353, 4.644, 8.152], [8.553, 8.902, 7.398], [2.608, 2.132, 14.468], [1.719, 0.686, 8.497], [8.248, 0.591, 12.076], [8.892, 6.217, 11.828], [9.296, 10.084, 11.392], [4.777, 0.831, 10.088], [0.338, 0.017, 11.664], [2.967, 1.622, 5.928], [2.766, 3.223, 5.617], [8.082, 9.222, 8.895], [2.188, 3.916, 7.986], [7.936, 7.782, 9.672], [0.717, 1.492, 11.108], [8.873, 7.211, 5.369], [7.969, 4.474, 8.363], [9.904, 9.843, 5.357], [2.728, 4.519, 6.57], [9.826, 2.069, 10.505], [0.227, 0.651, 5.898], [0.451, 7.987, 6.738], [4.494, 1.259, 5.434], [8.294, 3.25, 11.97], [9.15, 10.052, 9.769], [8.343, 4.5, 9.874], [2.882, 8.365, 9.318], [1.664, 1.609, 9.817], [6.403, 7.481, 11.676], [8.563, 2.838, 5.975], [1.28, 2.378, 12.354], [8.208, 5.837, 5.945], [7.119, 1.879, 9.991], [2.876, 1.287, 7.522], [5.965, 1.64, 12.31], [8.455, 3.114, 7.588], [5.592, 3.574, 5.841], [1.235, 6.201, 12.421], [9.53, 8.482, 6.184], [0.432, 0.506, 7.513], [6.58, 5.996, 5.898], [1.726, 0.815, 5.235], [1.952, 7.75, 10.495], [4.114, 5.325, 6.832], [0.811, 6.047, 8.524], [7.326, 1.817, 5.559], [7.97, 7.476, 11.272], [4.908, 9.596, 12.08], [4.792, 0.675, 11.712], [4.91, 8.086, 11.44], [1.43, 6.865, 7.272], [7.42, 1.898, 11.615], [1.761, 5.754, 6.121], [9.365, 3.608, 10.724], [0.325, 4.267, 10.315], [8.563, 4.352, 5.289], [3.856, 7.008, 12.076], [5.712, 1.647, 7.673], [4.42, 8.274, 9.875], [5.797, 2.002, 6.102], [8.864, 8.649, 11.973], [2.737, 7.598, 7.903], [9.898, 2.016, 5.594], [8.997, 2.666, 25.624], [10.47, 9.664, 27.008], [3.152, 4.076, 16.347], [10.472, 2.665, 27.008], [2.633, 7.914, 25.905], [5.451, 7.851, 23.483], [1.266, 4.413, 27.376], [3.746, 6.164, 25.62], [7.963, 8.808, 18.535], [6.467, 6.166, 25.427], [9.325, 0.916, 27.437], [4.074, 4.415, 27.435], [8.995, 6.168, 25.624], [4.099, 2.823, 20.171], [8.794, 4.612, 21.931], [3.524, 4.345, 21.609], [1.266, 7.915, 27.379], [6.629, 0.406, 19.234], [6.466, 9.665, 25.427], [3.61, 1.031, 21.25], [6.289, 9.448, 21.401], [1.253, 6.032, 23.264], [1.22, 2.664, 25.42], [6.514, 0.914, 27.384], [3.748, 2.665, 25.62], [9.326, 7.917, 27.437], [5.22, 2.664, 27.01], [2.243, 0.988, 23.868], [7.883, 0.916, 25.912], [4.073, 0.916, 27.434], [10.0, 6.245, 16.32], [3.808, 9.842, 22.589], [7.885, 4.416, 25.91], [11.14, 3.296, 15.598], [6.265, 6.066, 23.261], [1.841, 9.67, 23.166], [1.217, 9.664, 25.421], [7.729, 3.019, 21.654], [1.218, 6.165, 25.422], [9.326, 4.417, 27.436], [5.72, 9.786, 23.33], [7.881, 7.916, 25.914], [2.635, 4.413, 25.905], [10.586, 2.236, 19.488], [6.59, 2.614, 23.19], [10.452, 0.733, 20.816], [10.27, 1.69, 22.478], [5.217, 9.664, 27.011], [2.212, 7.808, 23.759], [10.096, 4.551, 20.267], [2.489, 4.407, 23.775], [6.533, 7.926, 17.129], [2.634, 0.915, 25.904], [10.471, 6.165, 27.008], [10.29, 9.3, 22.581], [6.515, 4.414, 27.381], [10.427, 4.395, 23.193], [5.218, 6.163, 27.011], [6.469, 2.664, 25.426], [3.719, 3.054, 18.218], [7.656, 4.472, 23.813], [8.413, 3.743, 15.778], [4.073, 7.915, 27.433], [5.105, 1.471, 22.515], [1.265, 0.916, 27.376], [7.284, 0.824, 23.783], [2.364, 2.641, 21.797], [1.764, 0.028, 21.262], [1.131, 2.737, 23.379], [3.745, 9.665, 25.621], [8.994, 9.666, 25.624], [6.513, 7.915, 27.386], [8.61, 8.322, 21.056], [5.301, 4.842, 15.2], [3.393, 3.765, 12.655], [2.352, 1.92, 17.172], [3.958, 5.957, 15.989], [3.39, 1.189, 12.358], [4.176, 0.128, 19.485], [9.059, 0.493, 17.149], [7.564, 5.946, 14.25], [2.081, 5.687, 21.563], [10.004, 4.959, 13.931], [5.118, 4.588, 18.179], [9.711, 7.696, 15.801], [10.381, 9.901, 19.176], [8.449, 0.364, 20.974], [10.184, 7.668, 14.31], [2.753, 6.344, 15.063], [10.112, 4.087, 17.858], [9.22, 8.167, 22.458], [5.713, 7.035, 18.74], [7.527, 9.685, 20.314], [4.28, 5.688, 20.225], [10.566, 8.68, 16.59], [5.306, 0.316, 18.444], [9.906, 4.356, 16.131], [2.747, 2.497, 12.956], [9.453, 9.604, 17.822], [4.651, 5.928, 18.787], [1.817, 3.965, 19.059], [9.977, 6.821, 22.487], [5.131, 4.462, 22.821], [7.236, 5.957, 16.872], [5.083, 1.643, 17.718], [8.287, 8.14, 15.89], [5.05, 7.337, 15.944], [10.836, 3.735, 19.236], [10.155, 6.337, 13.095], [7.418, 5.992, 21.712], [6.978, 5.07, 15.468], [3.489, 6.32, 17.833], [5.44, 9.657, 17.464], [8.168, 8.136, 23.577]]}, "run_times": ["melt and quench of 2 cells with the learned potential PET-MAD, 64 runs (186 atoms): 2,482 to 6,458 s each on 4 vCPUs (AMD EPYC, Intel Xeon).", "r²SCAN relaxation, 127 runs (186 atoms): 178 to 1,046 s each on 16 vCPUs (AMD EPYC, Intel Xeon).", "HSE06 single point, 4 runs (186 atoms): 775 to 1,343 s each on 16 vCPUs (AMD EPYC, Intel Xeon)."]}